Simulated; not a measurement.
{"formula": "Ge3Ir2S3", "space_group": "R-3", "property": "electric field gradients and quadrupole couplings", "method": {"name": "r²SCAN", "program": "dft", "known_error": "These runs use's own PAW data, which differ from the ground state's."}, "notes": ["The gradients are for atoms at rest. Vzz is the tensor's principal value of largest size. A coupling is the size of eQVzz/h, for the isotope's tabulated quadrupole moment Q (Stone, IAEA, INDC(NDS)-0833, 2021). A site's number counts its element's sites in the structure's order.", "Spin–orbit coupling is left out, which can move the gradients at and beside Ir. In our tests it moved some heavy elements' by next to nothing, and Bi's in Bi₂Se₃ by over half.", "The remaining notes are on the crystal's structure and ground state.", "The gap in r²SCAN is typically 20 to 30% too narrow, by our tests."], "caution": "Some of these results are doubtful; see the notes after them.", "structure": {"cell": {"a": 11.768, "c": 14.482}, "sites": [["Ge", "18f", 0.0168, 0.1781, 0.3399], ["Ge", "18f", 0.0588, 0.6, 0.6027], ["Ir", "6c", 0, 0, 0.2482], ["Ir", "18f", 0.0004, 0.4987, 0.7528], ["S", "18f", 0.0251, 0.1881, 0.8348], ["S", "18f", 0.0508, 0.596, 0.0958]], "relaxed_in": "r²SCAN", "starting_structure": "a calculated one from the Open Quantum Materials Database"}, "values": {"sites": {"Ge1": {"Vzz_1e21_V_per_m2": -26.2, "asymmetry": 0.58, "isotope": "73Ge", "quadrupole_coupling_size_MHz": 124, "highest_NQR_line_MHz": 20.1}, "Ge2": {"Vzz_1e21_V_per_m2": -26.0, "asymmetry": 0.58, "isotope": "73Ge", "quadrupole_coupling_size_MHz": 123, "highest_NQR_line_MHz": 20.0}, "Ir1": {"Vzz_1e21_V_per_m2": -3.13, "asymmetry": 0.0, "Vzz_axis": "along c", "isotope": "191Ir", "quadrupole_coupling_size_MHz": 61.7, "highest_NQR_line_MHz": 30.9}, "Ir2": {"Vzz_1e21_V_per_m2": -2.36, "asymmetry": 0.34, "Vzz_axis": "towards a neighbouring Ge", "isotope": "191Ir", "quadrupole_coupling_size_MHz": 46.6, "highest_NQR_line_MHz": 23.7}, "S1": {"Vzz_1e21_V_per_m2": 2.02, "asymmetry": 0.95, "isotope": "33S", "quadrupole_coupling_size_MHz": 3.39, "highest_NQR_line_MHz": 1.94}, "S2": {"Vzz_1e21_V_per_m2": 1.99, "asymmetry": 0.57, "isotope": "33S", "quadrupole_coupling_size_MHz": 3.33, "highest_NQR_line_MHz": 1.75}}}, "ground_state": {"method": "r²SCAN", "program": "dft", "energy_above_hull_meV_per_atom": 0, "magnetic_order": "none"}, "notes_on_the_results": {"notes": ["By Löwdin's projections in the DFT code, Ir1's d orbitals hold 8.00 electrons, and dxy + dx²−y² − (dxz + dyz)/2 − dz² is −0.08, with z along the axis of Vzz; Ir2's d orbitals hold 8.00 electrons, and dxy + dx²−y² − (dxz + dyz)/2 − dz² is 0.00, with z along the axis of Vzz. These counts move charge from anions to cations, so they compare only between sites with like neighbours, and to about 0.03 electron. A positive imbalance makes Vzz more positive, but uneven p orbitals, which aren't counted, often outweigh it.", "The gradient at Ir1 and Ir2 is less sure than the known error says.", "Where the asymmetry is near 1, Vzz's sign and axis say little."]}, "run_times": {"this_property": ["r²SCAN single point with electric field gradients (32 atoms, 81 k-points): 93 s on 4 vCPUs (Intel Xeon).", "r²SCAN single point (32 atoms, 81 k-points): 24 s on 16 vCPUs (AMD EPYC).", "Together these used 13 vCPU-minutes."]}}